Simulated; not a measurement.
{"formula": "KAgPdF6", "space_group": "P312", "property": "band gap", "method": {"name": "HSE06, without phonons or spin–orbit coupling, but for the values that name the coupling", "program": "dft", "known_error": "We have no test on such crystals, and in our tests on nine compounds of Pd, Pt or Ir without moments, none an oxide, fluoride or chloride, HSE06 missed the measured gap by 0.3 eV on average, either way."}, "notes": ["If this gap lies between the filled and the empty d levels of Pd, excitations within that shell can absorb light far below it.", "HSE06's band edges were sought on its k-mesh, at points where the ground state's bands lie at or near their edges, and where its own levels pointed to a narrower gap. So a place that symmetry doesn't fix is usually taken from those bands, and is only rough.", "Coordinates of k are in the reciprocal axes of the conventional cell."], "values": {"band_gap_eV": 2.84, "gap_type": "indirect", "valence_top_at": "A", "conduction_bottom_at": "near k = (0.65, −0.33, 0.28)", "least_direct_gap_eV": 2.89, "least_direct_gap_at": "near k = (0.65, −0.33, 0.28)", "band_gap_with_spin_orbit_eV": 2.74}, "structure": {"cell": {"a": 5.938, "c": 5.116}, "sites": [["K", "1a", 0, 0, 0], ["Ag", "1d", "1/3", "2/3", 0.5], ["Pd", "1f", "2/3", "1/3", 0.5], ["F", "6l", 0.3994, 0.0601, 0.7077]], "relaxed_in": "r²SCAN", "starting_structure": "a calculated one from the Alexandria database"}, "ground_state": {"method": "r²SCAN", "program": "dft", "energy_above_hull_meV_per_atom": 38, "band_gap_eV": 1.48, "magnetic_order": "none"}, "notes_on_the_results": {"notes": ["The gap with spin–orbit coupling is HSE06's, less the 0.10 eV that the coupling takes from the gap in r²SCAN on this structure."]}, "run_times": {"this_property": ["HSE06 single point with band energies (9 atoms, 150 k-points, bands at 4 k-points): 85 s on 16 vCPUs (Intel Xeon).", "r²SCAN+SOC single point with band energies (9 atoms, 80 k-points, with a search for the band edges over many further k-points): 24 s on 16 vCPUs (Intel Xeon).", "Together these used 29 vCPU-minutes.", "Of these, the runs added for a study of the band edges with spin–orbit coupling (methods run: r²SCAN+SOC) used 6.4 vCPU-minutes.", "A calculation may also rest on runs that weren't added for it."]}}